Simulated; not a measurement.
{"material": "Hf0.5Zr0.5O2 with Ce on 6.25% of the cation sites, as a (001) film at +1% biaxial strain", "wanted": "its permittivity, stiffness and piezoelectric constants", "series": ["Hf0.5Zr0.5O2 with 2 X on cation sites, in a cell of 32 formula units, as a (001) film at +1% strain: the element X changes", "Hf0.5Zr0.5O2 with 2 Ce on cation sites, in a cell of 32 formula units, as a (001) film: the strain changes", "Fluorite oxides with 2 Ce on cation sites, in a cell of 32 formula units, as a (001) film at +1% strain: the host changes"], "method": "Plane-wave PAW DFT in our DFT code, at 0 K, in a neutral periodic cell of 32 formula units, Hf15Zr15Ce2O64, with a smooth cutoff centred at 570 eV (510 in HSE06). Structures were searched with the learned potential PET-MAD, and relaxed on the forces of r²SCAN+rVV10. The cations are in one fixed quasi-random arrangement. The search for the tetragonal phase leans against forms in which Hf and Zr lose their eighth bond, so such a form can lie lower. The film is a bulk cell with no surfaces, whose plane is held at this strain from the same composition's stress-free polar phase (positive is tensile). It can stretch and shear out of that plane. The other phases are clamped to that plane, each in the lowest of the orientations that fit it best. One that wasn't found may last in an orientation that fits less well. Values in r²SCAN, PBEsol and LDA are each relaxed again in that functional, on its own lattice. Gaps are between the last filled and the first empty level on four k-points that include Γ, after a search for lower electronic states, and HSE06's are on the r²SCAN+rVV10 structures. Optical permittivities and Born charges are by perturbation theory, on k-points that our DFT code refines. The ions' harmonic response, the stiffness and the Berry phases are by finite differences on the k-point (¼, ¼, ¼).", "definitions": "Permittivities are relative and at fixed strain, stiffnesses are at fixed field, and piezoelectric constants are the proper ones. All are those of one domain, with no part from moving walls, hopping defects or a change of phase. Axes 1, 2 and 3 are x, y and z, which lie along or near each cell's a, b and c. In the polar phase a is the long axis, and c points along the polarisation as counted from the fluorite structure. The tetragonal phase has a cell like the fluorite's, and its fourfold axis is that of its largest shift, which is usually a. d33f is along the normal of the film, with the plane across it clamped. A mean is a third of the trace. Stiffnesses are the slopes of the stress in the strained state, and C13 is that of σ3. The effective polar frequency is that at which one vibration with all the Born charges' strength would give the ions' part of the permittivity. The shifts are means along axis 3, for a field or a strain along it, and linearity is tested only there. Coordinations are Hoppe's effective ones.", "known_errors": ["Mean errors of r²SCAN+rVV10 against measurements at room temperature, with marks that were set beforehand: monoclinic and polar fluorites' static permittivity, 17% on 4 values (mark 25%); bulk yttria-stabilised zirconia's static permittivity, 21% on 4 values (mark 20%) and 44% on 1 change with doping, which misses; doped tetragonal and cubic films' static permittivity, 41% on 6 values (mark 25%), which misses; yttria-stabilised zirconia's optical permittivity, 9% on 1 value (mark 10%).", "For HfO2 and its alloys alone, the sizes were off by these amounts: static permittivity −31 to +145% (8 values).", "For ZrO2 and its alloys alone, the sizes were off by these amounts: static permittivity −11 to +27% (6 values); optical permittivity +9% (1 value).", "Laboratories differ by up to about half on these permittivities. Stiffnesses, piezoelectric constants, strained films and uncompensated vacancies weren't checked against measurements.", "Against denser k-meshes, in one or two doped cells, the semilocal permittivities, stiffnesses and e33 moved by 0.2% at most, and the shears' e by under 2%, but the one k-point splits tetragonal HfO2's two equal principal values by up to 6%.", "In 16 polar cells VASP, along our DFT code's patterns of shifts, differed on average by 2.9% in the ions' part of ε33, 3.7% in e33 and 0.6% in C33.", "In 3 doped hafnias, the standard deviation between two or three quasi-random arrangements was 0 to 2% in the monoclinic phase's mean static permittivity, 1 to 5% in the polar one's, 18 to 39% in the tetragonal one's and 7 to 43% in e33.", "In 5 doped zirconias, the standard deviation between two or three quasi-random arrangements was 0 to 1% in the monoclinic phase's mean static permittivity, 1 to 10% in the polar one's, 2 to 7% in the tetragonal one's and 3 to 32% in e33."], "phases": {"polar orthorhombic (Pca2₁)": {"mean_static_permittivity": {"r²SCAN+rVV10": 25.2, "r²SCAN": 26.2, "PBEsol": 26.7, "LDA": 25.0}, "static_permittivity_normal_to_the_film": {"r²SCAN+rVV10": 26.3, "r²SCAN": 27.3, "PBEsol": 27.3, "LDA": 25.5}, "static_permittivity_11_22_33": {"r²SCAN+rVV10": [21.7, 27.6, 26.3], "r²SCAN": [22.2, 29.0, 27.3], "PBEsol": [23.1, 29.7, 27.3], "LDA": [21.9, 27.6, 25.5]}, "mean_optical_permittivity": {"r²SCAN+rVV10": 5.03, "r²SCAN": 5.01, "PBEsol": 5.5, "LDA": 5.5}, "e33_C_per_m2": {"r²SCAN+rVV10": -1.91, "r²SCAN": -1.78, "PBEsol": -1.81, "LDA": -1.96}, "e31_C_per_m2": {"r²SCAN+rVV10": -2.15, "r²SCAN": -2.53, "PBEsol": -2.04, "LDA": -1.59}, "e32_C_per_m2": {"r²SCAN+rVV10": -1.78, "r²SCAN": -1.83, "PBEsol": -1.7, "LDA": -1.6}, "e15_C_per_m2": {"r²SCAN+rVV10": -0.34, "r²SCAN": -0.42, "PBEsol": -0.34, "LDA": -0.24}, "e24_C_per_m2": {"r²SCAN+rVV10": 0.6, "r²SCAN": 0.58, "PBEsol": 0.64, "LDA": 0.67}, "d33f_pm_per_V": {"r²SCAN+rVV10": -5.29, "r²SCAN": -4.87, "PBEsol": -5.2, "LDA": -5.49}, "C11_C22_C33_GPa": {"r²SCAN+rVV10": [327, 383, 365], "r²SCAN": [294, 380, 369], "PBEsol": [317, 369, 353], "LDA": [363, 389, 363]}, "C23_C13_C12_GPa": {"r²SCAN+rVV10": [122, 97, 120], "r²SCAN": [121, 86, 106], "PBEsol": [121, 99, 119], "LDA": [130, 118, 142]}, "C44_C55_C66_GPa": {"r²SCAN+rVV10": [87, 81, 115], "r²SCAN": [85, 73, 109], "PBEsol": [81, 75, 109], "LDA": [87, 86, 120]}, "gap_eV": {"r²SCAN+rVV10": 2.32, "r²SCAN": 2.28, "PBEsol": 2.04, "LDA": 2.1, "HSE06": 3.92}, "lattice_constants_A": {"r²SCAN+rVV10": [5.323, 5.117, 5.06], "r²SCAN": [5.339, 5.129, 5.077], "PBEsol": [5.313, 5.112, 5.051], "LDA": [5.267, 5.075, 5.008]}, "what_explains_them_in_r²SCAN+rVV10": {"angles_deg": [89.6, 90.1, 90.0], "volume_per_cation_site_A3": 34.46, "density_g_per_cm3": 8.057, "by_element": {"Ce": {"coordination": 6.7, "bond_A": 2.273, "bader_charge_e": 2.42, "mean_born_charge_e": 5.49, "shift_against_O_pm_per_MV_per_cm": 1.1, "shift_against_O_pm_per_percent_of_strain": -1.91}, "Hf": {"coordination": 6.7, "bond_A": 2.142, "bader_charge_e": 2.73, "mean_born_charge_e": 5.28, "shift_against_O_pm_per_MV_per_cm": 0.84, "shift_against_O_pm_per_percent_of_strain": -1.25}, "Zr": {"coordination": 6.7, "bond_A": 2.154, "bader_charge_e": 2.69, "mean_born_charge_e": 5.36, "shift_against_O_pm_per_MV_per_cm": 0.89, "shift_against_O_pm_per_percent_of_strain": -1.3}, "O": {"coordination": 3.4, "bond_A": 2.152, "bader_charge_e": -1.35, "mean_born_charge_e": -2.66}}, "mean_stress_in_the_plane_GPa": 4.4, "anions'_mean_polar_shift_A": 0.27, "effective_polar_frequency_per_cm": 291, "ions'_part_of_the_permittivity_33": {"linear": 21.3, "between fields of ±1 MV/cm": 21.4}, "with_the_ions_clamped": {"e33_C_per_m2": 0.62, "C33_GPa": 421}, "ions'_part_of_e33_C_per_m2": {"linear": -2.53, "between strains of ±0.5%": -2.53}}}, "tetragonal (P4₂/nmc)": {"not_found": "It relaxed to a structure nearer to the monoclinic phase. It ended 0.07 Å rms from the pure monoclinic phase, with 0 atoms over 0.7 Å from its sites, and 8% of the way to the tetragonal phase."}, "monoclinic (P2₁/c)": {"orientation": "It has its long axis (when stress-free) along the film's normal and its twofold axis in the film's plane.", "mean_static_permittivity": {"r²SCAN+rVV10": 20.1, "r²SCAN": 20.6, "PBEsol": 21.0, "LDA": 19.9}, "static_permittivity_normal_to_the_film": {"r²SCAN+rVV10": 16.7, "r²SCAN": 17.2, "PBEsol": 17.5, "LDA": 16.5}, "static_permittivity's_principal_values": {"r²SCAN+rVV10": [16.5, 21.5, 22.4], "r²SCAN": [16.9, 22.2, 22.6], "PBEsol": [17.2, 22.5, 23.5], "LDA": [16.2, 21.1, 22.4]}, "mean_optical_permittivity": {"r²SCAN+rVV10": 4.89, "r²SCAN": 4.86, "PBEsol": 5.31, "LDA": 5.32}, "gap_eV": {"r²SCAN+rVV10": 2.49, "r²SCAN": 2.43, "PBEsol": 2.2, "LDA": 2.27, "HSE06": 4.09}, "lattice_constants_A": {"r²SCAN+rVV10": [5.323, 5.117, 5.242], "r²SCAN": [5.339, 5.129, 5.276], "PBEsol": [5.313, 5.112, 5.255], "LDA": [5.267, 5.075, 5.202]}, "what_explains_them_in_r²SCAN+rVV10": {"angles_deg": [98.8, 90.0, 90.0], "volume_per_cation_site_A3": 35.27, "density_g_per_cm3": 7.87, "by_element": {"Ce": {"coordination": 6.7, "bond_A": 2.258, "bader_charge_e": 2.41, "mean_born_charge_e": 5.49, "shift_against_O_pm_per_MV_per_cm": 0.64}, "Hf": {"coordination": 6.8, "bond_A": 2.138, "bader_charge_e": 2.72, "mean_born_charge_e": 5.21, "shift_against_O_pm_per_MV_per_cm": 0.46}, "Zr": {"coordination": 6.8, "bond_A": 2.152, "bader_charge_e": 2.68, "mean_born_charge_e": 5.27, "shift_against_O_pm_per_MV_per_cm": 0.47}, "O": {"coordination": 3.4, "bond_A": 2.15, "bader_charge_e": -1.34, "mean_born_charge_e": -2.63}}, "mean_stress_in_the_plane_GPa": 3.3, "effective_polar_frequency_per_cm": 330, "ions'_part_of_the_permittivity_33": {"linear": 12.1, "between fields of ±1 MV/cm": 12.1}}}}, "changes": {"from": "Hf0.5Zr0.5O2 with Ce on 6.25% of the cation sites, as a (001) film at 0% biaxial strain", "the polar phase's static permittivity normal to the film": {"r²SCAN+rVV10": 0.8, "r²SCAN": 1.0, "PBEsol": 0.8, "LDA": 0.6, "methods_agree_on_the_sign": "yes"}, "the polar phase's e33, in C/m²": {"r²SCAN+rVV10": -0.31, "r²SCAN": -0.35, "PBEsol": -0.3, "LDA": -0.26, "methods_agree_on_the_sign": "yes"}, "the polar phase's d33 with its plane clamped, in pm/V": {"r²SCAN+rVV10": -1.05, "r²SCAN": -1.12, "PBEsol": -1.07, "LDA": -0.98, "methods_agree_on_the_sign": "yes"}, "the monoclinic phase's static permittivity normal to the film, with its long axis (when stress-free) along the film's normal and its twofold axis in the film's plane": {"r²SCAN+rVV10": 0.3, "r²SCAN": 0.4, "PBEsol": 0.4, "LDA": 0.3, "methods_agree_on_the_sign": "yes"}}, "r²SCAN+rVV10_structure_of_the_polar_phase": {"cell_A": [[10.646, 0.0, 0.0], [0.0, 10.235, 0.0], [-0.012, 0.062, 10.119]], "fractional_positions": {"Ce": "0.9902 0.9989 0.9950; 0.7591 0.4975 0.7457", "Hf": "0.9849 0.9904 0.5000; 0.0177 0.7573 0.2494; 0.9861 0.4911 0.4963; 0.0161 0.2611 0.7484; 0.7339 0.7593 0.4976; 0.7329 0.2540 0.4970; 0.5148 0.7595 0.7527; 0.5155 0.7572 0.2495; 0.4838 0.4923 0.0012; 0.4840 0.4898 0.5004; 0.5133 0.2548 0.7501; 0.2666 0.9910 0.2511; 0.2369 0.7549 0.0002; 0.2348 0.7572 0.4996; 0.2353 0.2616 0.0021", "Zr": "0.0175 0.7556 0.7465; 0.9870 0.4907 0.0027; 0.0152 0.2597 0.2544; 0.7617 0.9921 0.7463; 0.7657 0.9906 0.2531; 0.7347 0.7610 0.0053; 0.7653 0.4928 0.2495; 0.7327 0.2596 0.0002; 0.4838 0.9929 0.0019; 0.4838 0.9895 0.5006; 0.5144 0.2577 0.2502; 0.2651 0.9902 0.7510; 0.2665 0.4913 0.7495; 0.2666 0.4932 0.2521; 0.2344 0.2552 0.5005", "O": "0.8613 0.8568 0.8719; 0.8858 0.8554 0.6232; 0.8660 0.8555 0.3765; 0.8817 0.8511 0.1299; 0.9386 0.5928 0.8237; 0.8257 0.5948 0.5569; 0.9376 0.5882 0.3155; 0.8162 0.5890 0.0669; 0.8714 0.3489 0.8778; 0.8875 0.3534 0.6198; 0.8630 0.3570 0.3757; 0.8858 0.3589 0.1277; 0.9266 0.0932 0.8039; 0.8142 0.0859 0.5612; 0.9349 0.0893 0.3201; 0.8121 0.0948 0.0762; 0.6116 0.8970 0.8755; 0.6338 0.8866 0.6249; 0.6137 0.8896 0.3763; 0.6341 0.8937 0.1276; 0.6789 0.6696 0.8287; 0.5759 0.6479 0.5808; 0.6841 0.6605 0.3210; 0.5670 0.6572 0.0752; 0.6060 0.3861 0.8782; 0.6289 0.3816 0.6196; 0.6139 0.3922 0.3744; 0.6349 0.3937 0.1247; 0.6805 0.1589 0.8204; 0.5675 0.1518 0.5741; 0.6817 0.1580 0.3222; 0.5647 0.1592 0.0723; 0.3659 0.8544 0.8753; 0.3854 0.8531 0.6246; 0.3634 0.8553 0.3745; 0.3872 0.8568 0.1256; 0.4356 0.5902 0.8232; 0.3208 0.5908 0.5697; 0.4354 0.5919 0.3240; 0.3200 0.5913 0.0726; 0.3627 0.3557 0.8745; 0.3856 0.3548 0.6246; 0.3648 0.3572 0.3753; 0.3855 0.3574 0.1242; 0.4286 0.0913 0.8219; 0.3171 0.0893 0.5730; 0.4324 0.0895 0.3217; 0.3140 0.0916 0.0732; 0.1215 0.8830 0.8701; 0.1363 0.8913 0.6222; 0.1139 0.8918 0.3751; 0.1435 0.8854 0.1289; 0.1864 0.6546 0.8230; 0.0718 0.6547 0.5710; 0.1840 0.6583 0.3234; 0.0688 0.6597 0.0715; 0.1165 0.3907 0.8757; 0.1353 0.3904 0.6254; 0.1154 0.3922 0.3764; 0.1383 0.3972 0.1264; 0.1746 0.1509 0.8309; 0.0674 0.1564 0.5717; 0.1838 0.1566 0.3230; 0.0697 0.1721 0.0775"}}, "run_times": ["one phase's search with PET-MAD, and its r²SCAN+rVV10 relaxations in our DFT code, 6 runs (96 atoms): 213 to 394 s each on 4 vCPUs (AMD EPYC).", "one phase's r²SCAN+rVV10 relaxations in our DFT code as a clamped film, with starts and steps from PET-MAD, 3 runs (96 atoms): 233 to 1,333 s each on 8 vCPUs (AMD EPYC, Intel Xeon).", "r²SCAN+rVV10 relaxations and responses to fields and strains, for 2 phases, in our DFT code (96 atoms): 4,490 s on 16 vCPUs (AMD EPYC 9755).", "the phases relaxed again in r²SCAN, in our DFT code, with steps from PET-MAD (96 atoms): 495 s on 8 vCPUs (Intel Xeon).", "r²SCAN relaxations and responses to fields and strains, for 2 phases, in our DFT code (96 atoms): 4,552 s on 8 vCPUs (Intel Xeon).", "the phases relaxed again in PBEsol, in our DFT code, with steps from PET-MAD (96 atoms): 242 s on 8 vCPUs (Intel Xeon).", "PBEsol relaxations and responses to fields and strains, for 2 phases, in our DFT code (96 atoms): 5,976 s on 8 vCPUs (Intel Xeon).", "the phases relaxed again in LDA, in our DFT code, with steps from PET-MAD (96 atoms): 187 s on 8 vCPUs (Intel Xeon).", "LDA relaxations and responses to fields and strains, for 2 phases, in our DFT code (96 atoms): 3,492 s on 16 vCPUs (Intel Xeon).", "HSE06 single points in our DFT code, with a search for lower electronic states (96 atoms): 993 s on 16 vCPUs (Intel Xeon)."]}